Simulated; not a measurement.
{"formula": "Co3Ir", "space_group": "Pmmn", "property": "orbital make-up of the electronic states", "method": {"name": "r²SCAN, with Löwdin's projections of the states", "program": "our DFT code", "known_error": "In our tests on 61 crystals, our DFT code and VASP agreed within 0.05 eV on a centre and 1 point on a share nine times in ten, but another choice of orbitals often changes a share by 10 to 60% of itself, and typically moves a centre by 0.1 eV, or by 0.3 for an early metal's d and 0.7 for a metal's p."}, "notes": ["Our DFT code projects the states on free atoms' orbitals, made orthogonal by Löwdin's method, and our own script averages over energy, so counts and shares are approximate.", "A shell's centre is the mean energy of the middle 80% of its filled states, over all its element's atoms, and its marks are the means around their 10% and 90% points. Its count includes its share of the bonds, so a formally empty shell has one too.", "Energies are from the Fermi level, and states are counted down to −12 eV. A shell may have gaps between its marks, so its centre is a mean and needn't be a level. Weight in a distant band can pull a mark far out, and the centre too.", "Densities of states are of both spins, and are converged to about 5%, except beside narrow peaks and in dips. Those at the Fermi level are averaged over about 0.1 eV, so beside a steep edge they take in its tail.", "The rest of the states lies in shells that aren't named, such as most elements' outer s, or in no orbital, as between the atoms. Most metals' empty p shells aren't projected on, so their neighbours' counts and shares take in part of that weight.", "These states are calculated without spin–orbit coupling, which would split Ir 5d.", "The remaining notes are on the crystal's structure and ground state.", "r²SCAN puts the magnetic metals Cr, Fe and Co too low in energy beside many of their compounds, so one that has been made can seem unstable, most of all where that element is among its competing phases.", "The magnetic orders were compared without spin–orbit coupling, which is strong on Ir, and can change which is lowest.", "r²SCAN can give a metal moments that are too large, or that the real one lacks, and can choose the wrong order."], "values": {"filled_shells": {"Co 3d": {"electrons_per_atom": 7.7, "centre_eV": -2.65, "lower_mark_eV": -5.0, "upper_mark_eV": -0.7}, "Ir 5d": {"electrons_per_atom": 8.1, "centre_eV": -3.38, "lower_mark_eV": -5.7, "upper_mark_eV": -0.7}}, "states_at_the_fermi_level_per_eV_per_atom": 0.76, "mean_states_per_eV_per_atom_in_ranges_from_the_fermi_level": {"−1.5 to 0 eV": 1.5, "−0.3 to 0 eV": 0.86, "0 to 0.3 eV": 0.78, "0 to 1.5 eV": 0.92}, "shares_at_the_fermi_level_percent": {"Co 3d": 74, "Ir 5d": 14, "the rest": 12}, "states_at_the_fermi_level_per_eV_per_atom_of_its_element": {"Co 3d": 0.75, "Ir 5d": 0.43}}, "structure": {"origin_choice": 2, "cell": {"a": 4.127, "b": 5.147, "c": 4.437}, "sites": [["Co", "2a", 0.25, 0.25, 0.1783], ["Co", "4e", 0.25, 0.4989, 0.6631], ["Ir", "2b", 0.25, 0.75, 0.165]], "relaxed_in": "r²SCAN", "starting_structure": "a calculated one from the Alexandria database"}, "ground_state": {"method": "r²SCAN", "program": "our DFT code", "energy_above_hull_meV_per_atom": 19, "magnetic_order": "ferromagnetic"}, "notes_on_the_results": {"notes": ["Within 1.5 eV of the Fermi level the density of states, per eV and atom and averaged over about 0.1 eV, is highest (2.21) at −0.70 eV. It stays above half of that from −2.18 to −0.43 eV, which reaches beyond those 1.5 eV. Within 1.5 eV of the Fermi level it is lowest (0.63) at +0.45 eV."]}, "run_times": {"this_property": ["Our DFT code, r²SCAN single point with density of states (8 atoms, 504 k-points, 3,120-point k-mesh for the density of states, spin-polarised): 59 s on 16 vCPUs (AMD EPYC)."]}}